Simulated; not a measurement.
{"formula": "C3H8INO2", "space_group": "P2_1/c", "property": "band gap", "method": {"name": "HSE06, without phonons or spin–orbit coupling, but for the values that name the coupling", "program": "dft", "known_error": "In our tests on crystals of molecules or rare-gas atoms, HSE06's gap was 2 to 4.6 eV narrower than our G₀W₀'s and 3.8 narrower than one measured band gap, though 0.3 above one edge of absorption."}, "notes": ["The change that spin–orbit coupling makes to the gap is from HSE06 made self-consistent with it.", "Coordinates of k are in the reciprocal axes of the conventional cell."], "structure": {"cell": {"a": 7.706, "b": 5.696, "c": 16.501, "beta": 108.71}, "sites": [["C", "4e", 0.0691, 0.1841, 0.3679], ["C", "4e", 0.1712, 0.5869, 0.4253], ["C", "4e", 0.2272, 0.1444, 0.8948], ["H", "4e", 0.0541, 0.6634, 0.3762], ["H", "4e", 0.1133, 0.5484, 0.0903], ["H", "4e", 0.1344, 0.5558, 0.4827], ["H", "4e", 0.1876, 0.0587, 0.767], ["H", "4e", 0.2851, 0.7109, 0.4407], ["H", "4e", 0.3378, 0.2267, 0.9462], ["H", "4e", 0.3524, 0.2615, 0.8072], ["H", "4e", 0.3927, -0.0203, 0.8335], ["O", "4e", 0.0022, 0.6498, 0.0707], ["O", "4e", 0.0172, 0.0932, 0.2974], ["N", "4e", 0.2937, 0.11, 0.8206], ["I", "4e", 0.4148, 0.114, 0.6306]], "relaxed_in": "r²SCAN+rVV10", "starting_structure": "a measured one from the Crystallography Open Database"}, "values": {"band_gap_eV": 5.01, "gap_type": "direct", "valence_top_at": "zone-boundary point k = (0.5, 0, 0)", "conduction_bottom_at": "zone-boundary point k = (0.5, 0, 0)", "least_direct_gap_eV": 5.01, "band_gap_with_spin_orbit_eV": 4.78, "least_direct_gap_with_spin_orbit_eV": 4.78}, "ground_state": {"method": "r²SCAN+rVV10", "program": "dft", "energy_above_hull_meV_per_atom": 115, "band_gap_eV": 4.18, "band_gap_with_spin_orbit_eV": 3.97, "magnetic_order": "none"}, "run_times": {"this_property": ["HSE06 single point with band energies, 2 runs (60 atoms): 30 s (9 k-points, bands at 1 k-point) and 34 s (8 k-points, bands at 5 k-points) on 16 vCPUs (Intel Xeon).", "HSE06+SOC single point with band energies (60 atoms, 9 k-points, bands at 1 k-point): 2.5 min on 32 vCPUs (Intel Xeon).", "Together these used 95 vCPU-minutes."]}}